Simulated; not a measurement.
{"formula": "BeZnGe2As4", "space_group": "I-4", "property": "Seebeck coefficient against doping and temperature", "of": {"carriers": "electrons"}, "method": {"name": "Boltzmann equation at a constant relaxation time, on HSE06's bands with spin–orbit coupling, as our own script fitted them to its levels and r²SCAN's", "program": "The DFT code and BoltzTraP2 26.3.1", "known_error": "In our tests on 16 doped crystals with gaps under 1 eV in r²SCAN, it missed 66 measured coefficients by 20 μV/K in the median, and nine in ten by under 70."}, "notes": ["BoltzTraP2 interpolated the bands from 467 k-points that symmetry leaves distinct, and misses further points near the edges by about 2 meV.", "Each mass is that of one parabolic band with as many electrons and the same conductivity or Seebeck coefficient.", "The values without an axis are for grains of all orientations side by side.", "While one sign of carrier conducts, the coefficient depends on how the relaxation time changes with energy, and not on its length. The second set of values has scattering in proportion to the density of states, which in doped crystals missed measurements by more, nearly always falling short, and sometimes had the wrong sign.", "Doping only moves the Fermi level in the static crystal's bands, which is crude at 10²¹ per cm³. Phonon drag and polarons are left out, and whether the crystal can be so doped or so heated isn't calculated."], "caution": "Some of these results are doubtful; see the notes after them.", "structure": {"cell": {"a": 5.53, "c": 11.049}, "sites": [["Be", "2a", 0, 0, 0], ["Zn", "2c", 0, 0.5, 0.25], ["Ge", "2b", 0, 0, 0.5], ["Ge", "2d", 0, 0.5, 0.75], ["As", "8g", 0.2363, 0.2369, 0.12]], "relaxed_in": "r²SCAN", "starting_structure": "a calculated one from the Open Quantum Materials Database"}, "values": {"net_doping_per_cm3": [1e+18, 1e+19, 1e+20, 1e+21], "seebeck_coefficient_microvolt_per_K": {"300 K": [-370, -187, -87, -49], "600 K": [-508, -318, -174, -94], "900 K": [-616, -422, -251, -131]}, "seebeck_coefficient_with_scattering_by_density_of_states_microvolt_per_K": {"300 K": [-306, -126, 0, -6], "600 K": [-402, -209, -52, -16], "900 K": [-476, -281, -107, -30]}, "seebeck_coefficient_by_axis_microvolt_per_K": {"a": {"300 K": [-371, -188, -86, -51], "600 K": [-508, -318, -173, -97], "900 K": [-616, -422, -251, -134]}, "c": {"300 K": [-366, -184, -91, -46], "600 K": [-509, -319, -178, -88], "900 K": [-615, -422, -250, -123]}}, "conductivity_over_relaxation_time_1e18_per_ohm_m_s": {"300 K": [0.12, 1.1, 8.9, 64], "600 K": [0.096, 0.94, 8.1, 61], "900 K": [0.08, 0.79, 7.3, 58]}, "conductivity_over_relaxation_time_by_axis_1e18_per_ohm_m_s": {"a": {"300 K": [0.13, 1.2, 10, 70], "600 K": [0.11, 1.1, 9.1, 68], "900 K": [0.089, 0.88, 8.1, 65]}, "c": {"300 K": [0.09, 0.86, 6.6, 51], "600 K": [0.074, 0.72, 6.2, 48], "900 K": [0.061, 0.61, 5.6, 45]}}, "undoped_seebeck_coefficient_microvolt_per_K": {"600 K": -191, "900 K": -91}, "undoped_seebeck_coefficient_with_scattering_by_density_of_states_microvolt_per_K": {"600 K": -423, "900 K": -192}, "undoped_seebeck_coefficient_by_axis_microvolt_per_K": {"a": {"600 K": -249, "900 K": -136}, "c": {"600 K": -46, "900 K": 20}}, "undoped_conductivity_over_relaxation_time_1e18_per_ohm_m_s": {"600 K": 3.7e-05, "900 K": 0.004}, "undoped_conductivity_over_relaxation_time_by_axis_1e18_per_ohm_m_s": {"a": {"600 K": 4e-05, "900 K": 0.0042}, "c": {"600 K": 3.1e-05, "900 K": 0.0034}}, "undoped_carriers_of_each_sign_per_cm3": {"600 K": 230000000000000.0, "900 K": 2.7e+16}, "fermi_level_above_the_conduction_band_bottom_eV": {"300 K": [-0.04, 0.03, 0.16, 0.38], "600 K": [-0.16, -0.03, 0.12, 0.36], "900 K": [-0.32, -0.14, 0.06, 0.33]}, "conductivity_mass_in_electron_masses": {"300 K": [0.24, 0.25, 0.32, 0.44], "600 K": [0.29, 0.3, 0.35, 0.46], "900 K": [0.35, 0.36, 0.39, 0.48]}, "seebeck_mass_in_electron_masses": {"300 K": [0.38, 0.4, 0.66, 1.7], "600 K": [0.56, 0.59, 0.83, 1.7], "900 K": [0.87, 0.89, 1.1, 1.7]}, "highest_power_factor_over_relaxation_time_1e10_W_per_m_K2_s": {"300 K": 16, "600 K": 55, "900 K": 100}, "doping_at_that_power_factor_per_cm3": {"300 K": 1e+21, "600 K": 1e+21, "900 K": 1e+21}, "seebeck_coefficient_at_that_power_factor_microvolt_per_K": {"300 K": -49, "600 K": -94, "900 K": -131}, "with_a_coefficient_of_at_least_100_microvolt_per_K": {"highest_power_factor_over_relaxation_time_1e10_W_per_m_K2_s": {"300 K": 5.2, "600 K": 52}, "doping_at_that_power_factor_per_cm3": {"300 K": 5e+19, "600 K": 8e+20}, "seebeck_coefficient_at_that_power_factor_microvolt_per_K": {"300 K": -101, "600 K": -100}}, "gap_of_these_bands_eV": 1.2}, "ground_state": {"method": "r²SCAN", "program": "dft", "energy_above_hull_meV_per_atom": 9, "magnetic_order": "none"}, "notes_on_the_results": {"notes": ["The bands are r²SCAN's, corrected by a fit to HSE06's own levels at 37 k-points. Near the edges the fit misses a point that is left out of it by about 3 meV, on average.", "The bands have a gap of 1.20 eV, against a gap of 0.81 eV in r²SCAN with spin–orbit coupling.", "Within 0.3 eV of their bottom, the conduction bands have minima at the zone-boundary point k = (0.5, 0.5, 0) (2 valleys), at the zone-boundary point k = (0, 0, 1) (one valley, 0.15 eV higher), at the zone-boundary point k = (0, 0, 1) (one valley, 0.18 eV higher), at Γ (one valley, 0.29 eV higher) and further off at other points. Here k is in the reciprocal axes of the conventional cell. Valleys with a barrier of under 15 meV between them count as one.", "The undoped values hang on the gap, and the coefficient above all on the assumption that electrons and holes have the same relaxation time. At 600 and 900 K they hold only for a perfect crystal, since a real one's defects can outnumber so few carriers. At 600 K the coefficient can be tens of μV/K off, since the sums count no state over 18 kT from the Fermi level. At 300 K the gap is too wide for the sums to give them.", "The highest power factor is sought among the dopings of 10¹⁷ to 10²¹ per cm³ that give the coefficient the carriers' own sign, and leave the Fermi level within 0.5 eV of the gap. At 300, 600 and 900 K it is still rising at one of those limits. At 300 and 600 K its coefficient is under 100 μV/K in size, so the carriers' own conduction of heat would leave a poor thermoelectric.", "The remaining notes are on the crystal's structure and ground state.", "At its size, the gap in r²SCAN is typically 20 to 40% too narrow, by our tests, and can be under half the real one."]}, "run_times": {"this_property": ["r²SCAN+SOC single point with band energies, 6 runs (8 atoms, 4×4×4 k-mesh): from 13 s (bands at 24 k-points) to 36 s (bands at 94 k-points) on 16 vCPUs (AMD EPYC), summing to 2.7 min.", "r²SCAN+SOC single point with band energies, 3 runs (8 atoms, 4×4×4 k-mesh): from 21 s (bands at 6 k-points) to 23 s (bands at 7 k-points) on 4 vCPUs (AMD EPYC), summing to 66 s.", "Gaussian-process model of a hybrid's correction to the bands, 3 runs: 2 to 3 s each on 4 vCPUs, summing to 7 s.", "HSE06+SOC single point with band energies, 2 runs (8 atoms, 3×3×3 k-mesh, light settings): 2.4 min (bands at 13 k-points) and 3.3 min (bands at 18 k-points) on 16 vCPUs (AMD EPYC).", "BoltzTraP2, band interpolation and Boltzmann transport (8 atoms, 16 bands, 467 irreducible k-points): 21 s on 4 vCPUs (Intel Xeon).", "BoltzTraP2, band interpolation and search for valleys (8 atoms, 16 bands, 467 irreducible k-points): 19 s on 4 vCPUs (Intel Xeon).", "Together these used 2.4 vCPU-hours."]}}